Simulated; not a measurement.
{"formula": "Sr6Pd3Ag", "space_group": "P2_1/m", "property": "Bader charges", "method": {"name": "r²SCAN, with Bader's analysis of the density", "program": "our DFT code", "known_error": "In our tests on over 100 crystals, our DFT code's and VASP's mean charges of an element differed by 0.01 e in the median, and by about 0.3 e at most, in perchlorates, where our DFT code's match a calculation with all the electrons."}, "notes": ["Sites are numbered by element in the order of the structure's list, and are given only where an element's atoms differ by 0.05 e or more.", "A Bader charge is not an oxidation state: in a salt it's usually smaller, and in an alloy it also counts how the atoms share the space.", "Our own script averages the atoms' charges, and gives any maximum of the density on a bond between two like atoms of a non-metal or metalloid to those atoms.", "Electrons between the atoms, as in an electride, count as an atom's unless the density has a maximum there."], "structure": {"cell": {"a": 11.168, "b": 4.327, "c": 15.267, "beta": 110.06}, "sites": [["Sr", "2e", 0.016, 0.25, 0.1142], ["Sr", "2e", 0.2438, 0.25, 0.8147], ["Sr", "2e", 0.3339, 0.25, 0.5933], ["Sr", "2e", 0.3493, 0.25, 0.3306], ["Sr", "2e", 0.6361, 0.25, 0.9198], ["Sr", "2e", 0.9382, 0.25, 0.5914], ["Pd", "2e", 0.1718, 0.25, 0.9867], ["Pd", "2e", 0.5869, 0.25, 0.5234], ["Pd", "2e", 0.8387, 0.25, 0.3505], ["Ag", "2e", 0.5737, 0.25, 0.2328]], "relaxed_in": "r²SCAN", "starting_structure": "a calculated one from the Alexandria database"}, "values": {"mean_charges_e": {"Sr": 1.15, "Pd": -1.82, "Ag": -1.46}, "charges_of_unlike_sites_e": {"Sr1": 0.96, "Sr2": 1.21, "Sr3": 1.27, "Sr4": 1.08, "Sr5": 1.23, "Sr6": 1.18, "Pd1": -2.05, "Pd2": -1.56, "Pd3": -1.86}, "mean_basin_volumes_Å3": {"Sr": 27.4, "Pd": 45.0, "Ag": 46.8}}, "ground_state": {"method": "r²SCAN", "program": "our DFT code", "energy_above_hull_meV_per_atom": 56, "magnetic_order": "none"}, "run_times": {"this_property": ["Our DFT code, r²SCAN single point with Bader charges (20 atoms, 144 k-points): 45 s on 16 vCPUs (Intel Xeon)."]}}